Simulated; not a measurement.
{"formula": "SrFe3(PO4)3", "space_group": "Imma", "property": "surface energy and band edges", "of": {"face": "(1 1 0)", "terminations": ["Fe, with O at 0.61 Å beneath it as cut", "O, with Fe at 0.36 Å beneath it as cut"]}, "method": {"name": "r²SCAN+U (U = 2.5 eV on Fe) on a slab", "program": "dft"}, "notes": ["The cut breaks 9.0 Fe–O (1.97 to 2.14 Å) and 3.6 Sr–O (2.69 Å) bonds per nm², for the two new faces together.", "The slab's two sides differ, so its energy and stress are their means, and any pair of numbers is in the order of the terminations.", "In the slab, the orbitals that have a U started from the crystal's own filling. The free atoms were slightly shaken. The outer ions' other fillings weren't searched, and one may lie lower.", "The slab is bare and stoichiometric. A learned potential (PET-OMat) chose its cut and starting positions, from which r²SCAN+U relaxed it, with its middle held.", "The remaining notes are on the crystal's structure and ground state.", "In our tests on oxides, the gap in r²SCAN with a U missed measured ones by 0.5 eV on average, and was about as often too wide as too narrow.", "r²SCAN+U can choose the wrong magnetic order, or give one to a crystal that really has none."], "caution": "Some of these results are doubtful; see the notes after them.", "values": {"mean_surface_energy_J_per_m2": null, "ionisation_energy_eV": null, "electron_affinity_eV": null}, "structure": {"cell": {"a": 10.484, "b": 13.47, "c": 6.542}, "sites": [["Sr", "4e", 0, 0.25, 0.4002], ["Fe", "4a", 0, 0, 0], ["Fe", "8g", 0.25, 0.6321, 0.25], ["P", "4e", 0, 0.25, 0.9052], ["P", "8g", 0.25, 0.0733, 0.25], ["O", "8h", 0, 0.1574, 0.0417], ["O", "8i", 0.1164, 0.25, 0.76], ["O", "16j", 0.1386, 0.0012, 0.796], ["O", "16j", 0.2103, 0.1363, 0.4329]], "relaxed_in": "r²SCAN+U (U = 2.5 eV on Fe)", "starting_structure": "a measured one from the Crystallography Open Database", "slab": {"atoms": 152, "thickness_A": 16.5, "surface_cell": {"a": 6.54, "b": 17.07, "gamma": 90.0}}}, "ground_state": {"method": "r²SCAN+U", "program": "dft", "energy_above_hull_meV_per_atom": 0, "magnetic_order": "antiferromagnetic"}, "notes_on_the_results": {"notes": ["The slab, or the cell that it's set against, may not have kept the crystal's state of spins and orbitals, since the slab has under a quarter of that cell's gap. So its figures are unreliable, and none is given as a value."], "on_the_method": {"known_error": "None applies, since it gives no value."}}, "run_times": {"this_property": ["The learned potential PET-OMat, first guess at the structure, which DFT may not use (76 atoms): 13 s on 4 vCPUs (Intel Xeon).", "The learned potential PET-OMat, screening and relaxations of candidate slabs, 6 runs: from 10 s (at most 96 atoms) to 13 min (at most 200 atoms, 5 faces) on 16 vCPUs, summing to 28 min.", "r²SCAN+U relaxation in a fixed cell, 8 runs (spin-polarised): from 6.1 min (76 atoms, 45 k-points, 6 steps) to 64 min (152 atoms, 8 k-points, cell with vacuum, 17 steps) on 16 vCPUs (AMD EPYC), summing to 3.3 h.", "r²SCAN+U relaxation in a fixed cell, 3 runs (spin-polarised, cell with vacuum): from 12 min (152 atoms, 18 k-points, 2 steps) to 22 min (228 atoms, 6 k-points, 8 steps) on 32 vCPUs (AMD EPYC), summing to 53 min.", "r²SCAN+U single point, 13 runs (spin-polarised): from 42 s (76 atoms, 36 k-points) to 14 min (228 atoms, 10 k-points, cell with vacuum) on 16 vCPUs (AMD EPYC), summing to 62 min.", "r²SCAN+U single point, 3 runs (spin-polarised, cell with vacuum): from 17 min (152 atoms, 36 k-points) to 2.9 h (228 atoms, 36 k-points) on 32 vCPUs, summing to 3.8 h.", "r²SCAN+U single point with band energies, 5 runs (spin-polarised): from 20 s (76 atoms, 8 k-points, bands at 1 k-point) to 37 min (228 atoms, 10 k-points, bands at 17 k-points, cell with vacuum) on 16 vCPUs (AMD EPYC), summing to 76 min.", "HSE06 single point with band energies (76 atoms, 4 k-points, bands at 4 k-points, spin-polarised): 1.8 min on 32 vCPUs (AMD EPYC).", "HSE06 single point, with its SCF unconverged, 4 runs (spin-polarised, cell with vacuum): from 22 min (76 atoms, 6 k-points) to 2.1 h (152 atoms, 3 k-points) on 32 vCPUs, summing to 4.5 h.", "HSE06 single point, out of memory (152 atoms, 4 k-points, spin-polarised, cell with vacuum): 3.0 min on 32 vCPUs (Intel Xeon).", "Together these used 395 vCPU-hours.", "These runs were for 4 cuts of its faces together."]}}